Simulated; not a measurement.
{"formula": "NaUI4Br2", "space_group": "C2", "property": "altermagnetism and spin splitting", "method": {"name": "r²SCAN+U (U = 1 eV on uranium)", "program": "dft", "known_error": "Its classing of a given order agreed with a second analysis for all 137 antiferromagnets in our tests, so it is as sure as the calculated order and structure."}, "notes": ["The values leave out spin–orbit coupling.", "The remaining notes are on the crystal's structure and ground state.", "The moments on uranium are the spins alone, without the orbital moment, which opposes the spin and is usually as large or larger. The real moments on uranium, and their order, may be quite different, or they may vanish.", "In our tests on UO₂, CeO₂ and CeF₃, the gap in r²SCAN+U was about 1 to 3 eV too narrow (against the measured gaps in Chen and Kaltsoyannis, J. Phys. Chem. C 126, 11426, 2022; Lukens et al., Chemical Science, 2023; and Itoh et al., Journal of Luminescence, 2009).", "With spin–orbit coupling a gap in r²SCAN+U is usually too narrow, so it needn't be nearer the real one than the gap without.", "r²SCAN+U can choose the wrong magnetic order, or give one to a crystal that really has none."], "values": {"is_altermagnet": false, "largest_spin_moment_within_a_sphere_μB": 1.42}, "structure": {"cell": {"a": 7.607, "b": 12.643, "c": 7.529, "beta": 111.85}, "sites": [["Na", "2a", 0, 0, 0], ["U", "2b", 0, 0.1951, 0.5], ["I", "4c", 0.2371, 0.1919, 0.2695], ["I", "4c", 0.2462, 0.0294, 0.7443], ["Br", "4c", 0.2245, 0.3444, 0.7293]], "relaxed_in": "r²SCAN+U (U = 1 eV on uranium)", "starting_structure": "a calculated one, made by putting other elements into a structure from the Materials Project or the Crystallography Open Database and relaxing it with the learned potential PET-OMat"}, "ground_state": {"method": "r²SCAN+U", "program": "dft", "energy_above_hull_meV_per_atom": 46, "magnetic_order": "antiferromagnetic"}, "notes_on_the_results": {"notes": ["In the calculated order, spins are opposed in all of the U–U pairs at 7.38 Å and in all at 7.53 Å. The real crystal's pattern can be another.", "It isn't an altermagnet, since a translation takes one spin's atoms to the other's, which makes the two spins' bands the same at every k-point. None of the orders that were searched is one."]}}